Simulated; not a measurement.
{"formula": "Ti6Rh5Pt", "space_group": "Immm", "property": "orbital make-up of the electronic states", "method": {"name": "r²SCAN, with Löwdin's projections of the states", "program": "our DFT code", "known_error": "In our tests on 61 crystals, our DFT code and VASP agreed within 0.05 eV on a centre and 1 point on a share nine times in ten, but another choice of orbitals often changes a share by 10 to 60% of itself, and typically moves a centre by 0.1 eV, or by 0.3 for an early metal's d and 0.7 for a metal's p."}, "notes": ["Our DFT code projects the states on free atoms' orbitals, made orthogonal by Löwdin's method, and our own script averages over energy, so counts and shares are approximate.", "A shell's centre is the mean energy of the middle 80% of its filled states, over all its element's atoms, and its marks are the means around their 10% and 90% points. Its count includes its share of the bonds, so a formally empty shell has one too.", "Energies are from the Fermi level, and states are counted down to −12 eV, or −17 for Ti 3d. A shell may have gaps between its marks, so its centre is a mean and needn't be a level. Weight in a distant band can pull a mark far out, and the centre too.", "Densities of states are of both spins, and are converged to about 5%, except beside narrow peaks and in dips. Those at the Fermi level are averaged over about 0.1 eV, so beside a steep edge they take in its tail.", "The rest of the states lies in shells that aren't named, such as most elements' outer s, or in no orbital, as between the atoms. Most metals' empty p shells aren't projected on, so their neighbours' counts and shares take in part of that weight.", "These states are calculated without spin–orbit coupling, which would split Pt 5d."], "caution": "The crystal's structure or ground state is in some doubt; see the notes after the results.", "structure": {"cell": {"a": 4.116, "b": 7.008, "c": 12.352}, "sites": [["Ti", "4g", 0, 0.243, 0], ["Ti", "8l", 0, 0.2535, 0.3321], ["Rh", "2b", 0, 0.5, 0.5], ["Rh", "4i", 0, 0, 0.1687], ["Rh", "4j", 0.5, 0, 0.3359], ["Pt", "2c", 0.5, 0.5, 0]], "relaxed_in": "r²SCAN", "starting_structure": "a calculated one from the Alexandria database"}, "values": {"filled_shells": {"Ti 3d": {"electrons_per_atom": 2.8, "centre_eV": -2.39, "lower_mark_eV": -4.9, "upper_mark_eV": -0.2}, "Rh 4d": {"electrons_per_atom": 8.3, "centre_eV": -3.29, "lower_mark_eV": -4.8, "upper_mark_eV": -1.7}, "Pt 5d": {"electrons_per_atom": 8.9, "centre_eV": -4.4, "lower_mark_eV": -5.4, "upper_mark_eV": -2.3}}, "states_at_the_fermi_level_per_eV_per_atom": 0.91, "mean_states_per_eV_per_atom_in_ranges_from_the_fermi_level": {"−1.5 to 0 eV": 0.63, "−0.3 to 0 eV": 0.93, "0 to 0.3 eV": 0.92, "0 to 1.5 eV": 1.27}, "shares_at_the_fermi_level_percent": {"Ti 3d": 66, "Rh 4d": 18, "Pt 5d": 2, "the rest": 13}, "states_at_the_fermi_level_per_eV_per_atom_of_its_element": {"Ti 3d": 1.21, "Rh 4d": 0.4, "Pt 5d": 0.27}}, "ground_state": {"method": "r²SCAN", "program": "our DFT code", "energy_above_hull_meV_per_atom": 30, "magnetic_order": "antiferromagnetic"}, "notes_on_the_results": {"notes": ["Within 1.5 eV of the Fermi level the density of states, per eV and atom and averaged over about 0.1 eV, is highest (1.68) at +1.35 eV. Within 1.5 eV of the Fermi level it is lowest (0.51) at −1.15 eV.", "The remaining notes are on the crystal's structure and ground state.", "DFT often gives a metal weak moments that the real one lacks, so this one's may not be real."]}, "run_times": {"this_property": ["Our DFT code, r²SCAN single point with density of states (24 atoms, 135 k-points, 960-point k-mesh for the density of states, spin-polarised): 3.6 min on 16 vCPUs (AMD EPYC)."]}}